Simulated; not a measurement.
{"formula": "VP2H8Br6", "space_group": "I4/m", "property": "magnetic ground state among collinear orders", "method": {"name": "r²SCAN+rVV10", "program": "dft", "known_error": "On insulators without a U in our tests, it told rightly whether a magnet has a net moment or is an antiferromagnet in 124 of 135, missed measured ordered moments by 0.4 μB on average, and gave an order to 9 of 22 that really have none. Its competing phases and elements may have used any of our builds. Put on one zero, their energies agreed within 0.13 meV per atom in nine of ten, but about one magnetic run in fifty ended in another state."}, "notes": ["The moments are spins alone, and a site's is that within a sphere whose radius is about 0.4 of its atom's shortest bond.", "A label such as Br1 counts that element's sites, in the structure's order.", "Without a U, the gap in r²SCAN+rVV10 of a compound with moments on an open d shell can be several times too narrow."], "caution": "Some of these results are doubtful; see the notes after them.", "values": {"magnetic_order": "ferromagnetic", "kind_of_order_is_decided_in_this_method": false, "net_moment_μB_per_formula_unit": 1.0, "magnetisation_T": 0.039, "site_moments_μB": {"V": 1.03, "Br1": -0.06}, "list_of_orders": [{"order": "parallel spins", "energy_meV_per_magnetic_atom": 0}, {"order": "spins opposed in half of the V–V pairs at 7.36 Å", "energy_meV_per_magnetic_atom": 0.1}, {"order": "spins opposed in all of the V–V pairs at 7.36 Å", "energy_meV_per_magnetic_atom": 0.2}, {"order": "no moments", "energy_meV_per_magnetic_atom": 649}]}, "structure": {"cell": {"a": 7.821, "c": 9.716}, "sites": [["V", "2a", 0, 0, 0], ["P", "4d", 0, 0.5, 0.25], ["H", "16i", 0.095, 0.388, 0.3327], ["Br", "4e", 0, 0, 0.2476], ["Br", "8h", 0.1917, 0.2611, 0]], "relaxed_in": "r²SCAN+rVV10", "starting_structure": "a calculated one, made by putting other elements into a structure from the Materials Project or the Crystallography Open Database and relaxing it with the learned potential PET-OMat"}, "ground_state": {"method": "r²SCAN+rVV10", "program": "dft", "energy_above_hull_meV_per_atom": 0}, "notes_on_the_results": {"notes": ["By their coarse meshes of k-points, the list's energies can be several meV off.", "The magnetic order is undecided, since the lowest states are too close to rank with confidence. One of them has opposed spins and no net moment, and the values are for another. The spins lie 7.4 Å or more apart and hardly couple, so they would be paramagnetic at all but the lowest temperatures.", "This is the lowest state found from four collinear starts. The list's distances and energies, per V, are from rougher runs with fewer k-points, on the structure relaxed from parallel spins. With the full k-points, and relaxed only where that promised a gain, the best other state lies 0.1 meV per V higher. The gap depends on the order: in r²SCAN+rVV10 and on the same k-points, another state, with opposed spins and no net moment, has a gap that is 0.07 eV wider. In the rougher runs, an opposed order at +0.2 meV per V has a gap in r²SCAN+rVV10 that is 0.18 eV wider than parallel spins'. In the list, the state at +649 is a metal."]}}